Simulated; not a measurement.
{"formula": "Nb3SeI3Br4", "space_group": "P3m1", "property": "effective masses", "method": {"name": "r²SCAN+rVV10 without spin–orbit coupling or phonons, as the bare bands' conductivity masses, averaged over each edge's carriers at 300 K", "program": "The DFT code and BoltzTraP2 26.3.1", "known_error": "We have no test on bands as narrow as its holes', whose masses depend strongly on the functional, and whose real carriers often hop as small polarons, while in our tests the electrons' masses of 12 semiconductors were 8% off HSE06's."}, "notes": ["A carrier's mass is the harmonic mean over directions.", "The distance to the next band is the least at one k-point, among the states within 0.1 eV of the edge.", "Spin–orbit coupling on its heavy atoms can change the masses markedly.", "Coordinates of k are in the reciprocal axes of the conventional cell."], "caution": "The crystal's structure or ground state is in some doubt; see the notes after the results.", "values": {"electron_mass_mₑ": 2.3, "electron_masses_by_direction_mₑ": {"in the ab plane": 4.9, "along c": 1.1}, "electron_density_of_states_mass_mₑ": 4.1, "effective_density_of_conduction_states_at_300_K_per_cm3": 2.1e+20, "conduction_bottom_at": "Γ", "distance_to_the_next_conduction_band_eV": 0.75, "hole_mass_mₑ": 7.4, "hole_masses_by_direction_mₑ": {"in the ab plane": 7.2, "along c": 7.9}, "hole_density_of_states_mass_mₑ": 17, "effective_density_of_valence_states_at_300_K_per_cm3": 1.8e+21, "valence_top_at": "near k = (0.33, 0, 0.07)", "distance_to_the_next_valence_band_eV": 0.0}, "structure": {"cell": {"a": 7.386, "c": 6.589}, "sites": [["Nb", "3d", 0.1319, 0.8681, 0], ["Se", "1a", 0, 0, 0.2837], ["I", "3d", 0.5023, 0.4977, 0.2424], ["Br", "1b", "1/3", "2/3", 0.7967], ["Br", "3d", 0.8334, 0.1666, 0.746]], "relaxed_in": "r²SCAN+rVV10", "starting_structure": "a calculated one, made by putting other elements into a structure from the Materials Project or the Crystallography Open Database and relaxing it with the learned potential PET-OMat"}, "ground_state": {"method": "r²SCAN+rVV10", "program": "dft", "energy_above_hull_meV_per_atom": 14, "magnetic_order": "none"}, "notes_on_the_results": {"notes": ["The valence band comes within 0.02 eV of its top at Γ too.", "The remaining notes are on the crystal's structure and ground state.", "At its size, the gap in r²SCAN+rVV10 is typically 20 to 40% too narrow, by our tests, and can be under half the real one."]}, "run_times": {"this_property": ["r²SCAN+rVV10 single point with band energies, 5 runs (11 atoms, 5×5×5 k-mesh): from 9 s (bands at 27 k-points) to 43 s (bands at 320 k-points) on 16 vCPUs, summing to 1.8 min.", "r²SCAN+rVV10 single point with band energies (11 atoms, 5×5×5 k-mesh, bands at 1 k-point): 19 s on 4 vCPUs (Intel Xeon).", "BoltzTraP2, band interpolation and Boltzmann transport (11 atoms, 5 bands, 391 irreducible k-points): 5 s on 4 vCPUs (AMD EPYC).", "Together these used 30 vCPU-minutes."]}}